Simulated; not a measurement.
{"formula": "Ba2GeTe2Se2", "space_group": "P2_1/m", "property": "Seebeck coefficient against doping and temperature", "of": {"carriers": "electrons"}, "method": {"name": "Boltzmann equation at a constant relaxation time, on r²SCAN's bands with spin–orbit coupling and without rVV10", "program": "The DFT code and BoltzTraP2 26.3.1", "known_error": "In our only tests with gaps over 1 eV in r²SCAN, on three oxides and TiCoSb, whose gaps reach 2.2 eV, it fell short of all 14 measured coefficients, typically by a third. Our checks add no k-points between the lines that a note describes, so a value can occasionally be off by several times what they show, above all where many bands cross near an edge, as in a supercell."}, "notes": ["Each mass is that of one parabolic band with as many electrons and the same conductivity or Seebeck coefficient. Those are of the electrons alone, and count the undoped crystal's own among them.", "While one sign of carrier conducts, the coefficient depends on how the relaxation time changes with energy, and not on its length. The second set of values has scattering in proportion to the density of states, which in doped crystals missed measurements by more, nearly always falling short, and sometimes had the wrong sign.", "The highest power factor is sought among the dopings of 10¹⁷ to 10²¹ per cm³ that give the coefficient the carriers' own sign, and leave the Fermi level within 0.5 eV of the gap.", "Doping only moves the Fermi level in the static crystal's bands, which is crude at 10²¹ per cm³. Phonon drag and polarons are left out, and whether the crystal can be so doped or so heated isn't calculated.", "The remaining notes are on the crystal's structure and ground state.", "Without spin–orbit coupling, a narrow gap in r²SCAN+rVV10 of a compound of Sb, Te, Hg or Tl can be too wide as well as too narrow.", "With spin–orbit coupling a gap in r²SCAN+rVV10 is usually too narrow, so it needn't be nearer the real one than the gap without."], "caution": "Some of these results are doubtful; see the notes after them.", "structure": {"cell": {"a": 7.429, "b": 7.211, "c": 9.296, "beta": 108.36}, "sites": [["Ba", "2e", 0.219, 0.25, 0.0546], ["Ba", "2e", 0.2292, 0.25, 0.5568], ["Ge", "2e", 0.7856, 0.25, 0.1989], ["Te", "2e", 0.6062, 0.25, 0.3955], ["Te", "2e", 0.6144, 0.25, 0.9112], ["Se", "4f", 0.0039, 0.0041, 0.7458]], "relaxed_in": "r²SCAN+rVV10", "starting_structure": "a calculated one from the Materials Project"}, "values": {"net_doping_per_cm3": [1e+18, 1e+19, 1e+20, 1e+21], "seebeck_coefficient_microvolt_per_K": {"300 K": [-532, -334, -140, -26], "600 K": [-598, -400, -204, -56], "900 K": [-595, -442, -247, -83]}, "seebeck_coefficient_with_scattering_by_density_of_states_microvolt_per_K": {"300 K": [-518, -320, -127, 2], "600 K": [-575, -377, -179, -6], "900 K": [-518, -408, -211, -26]}, "seebeck_coefficient_by_axis_microvolt_per_K": {"best conducting": {"300 K": [-533, -335, -142, -26], "600 K": [-600, -402, -206, -55], "900 K": [-629, -444, -249, -82]}, "second": {"300 K": [-529, -330, -134, -19], "600 K": [-588, -390, -193, -47], "900 K": [-524, -429, -234, -73]}, "third": {"300 K": [-545, -350, -173, -62], "600 K": [-662, -465, -274, -110], "900 K": [-426, -521, -328, -135]}}, "conductivity_over_relaxation_time_1e18_per_ohm_m_s": {"300 K": [0.045, 0.45, 4.3, 29], "600 K": [0.041, 0.41, 3.9, 28], "900 K": [0.039, 0.36, 3.5, 26]}, "conductivity_over_relaxation_time_by_axis_1e18_per_ohm_m_s": {"best conducting": {"300 K": [0.094, 0.94, 9.2, 65], "600 K": [0.087, 0.87, 8.5, 62], "900 K": [0.082, 0.78, 7.6, 57]}, "second": {"300 K": [0.038, 0.38, 3.6, 19], "600 K": [0.033, 0.33, 3.1, 18], "900 K": [0.031, 0.28, 2.7, 17]}, "third": {"300 K": [0.0017, 0.017, 0.17, 4.0], "600 K": [0.0021, 0.021, 0.23, 4.1], "900 K": [0.0034, 0.027, 0.28, 4.0]}}, "undoped_seebeck_coefficient_microvolt_per_K": {"600 K": -23, "900 K": -65}, "undoped_seebeck_coefficient_with_scattering_by_density_of_states_microvolt_per_K": {"600 K": 423, "900 K": 191}, "undoped_seebeck_coefficient_by_axis_microvolt_per_K": {"best conducting": {"600 K": 390, "900 K": -503}, "second": {"600 K": -638, "900 K": 266}, "third": {"600 K": 834, "900 K": 527}}, "undoped_conductivity_over_relaxation_time_1e18_per_ohm_m_s": {"600 K": 0.00029, "900 K": 0.013}, "undoped_conductivity_over_relaxation_time_by_axis_1e18_per_ohm_m_s": {"best conducting": {"600 K": 0.00039, "900 K": 0.018}, "second": {"600 K": 0.00039, "900 K": 0.017}, "third": {"600 K": 9e-05, "900 K": 0.004}}, "undoped_carriers_of_each_sign_per_cm3": {"600 K": 3500000000000000.0, "900 K": 1.9e+17}, "fermi_level_above_the_conduction_band_bottom_eV": {"300 K": [-0.1, -0.04, 0.04, 0.28], "600 K": [-0.25, -0.13, 0.0, 0.27], "900 K": [-0.42, -0.24, -0.05, 0.24]}, "conductivity_mass_in_electron_masses": {"300 K": [0.63, 0.63, 0.65, 0.96], "600 K": [0.69, 0.69, 0.72, 1.0], "900 K": [0.77, 0.78, 0.8, 1.1]}, "seebeck_mass_in_electron_masses": {"300 K": [1.4, 1.3, 1.2, 0.87], "600 K": [1.1, 1.1, 1.1, 0.95], "900 K": [1.0, 1.0, 1.0, 0.97]}, "highest_power_factor_over_relaxation_time_1e10_W_per_m_K2_s": {"300 K": 8.8, "600 K": 17, "900 K": 25}, "doping_at_that_power_factor_per_cm3": {"300 K": 7e+19, "600 K": 2e+20, "900 K": 3e+20}, "seebeck_coefficient_at_that_power_factor_microvolt_per_K": {"300 K": -168, "600 K": -169, "900 K": -170}, "gap_of_these_bands_eV": 1.02}, "ground_state": {"method": "r²SCAN+rVV10", "program": "dft", "energy_above_hull_meV_per_atom": 0, "magnetic_order": "none"}, "notes_on_the_results": {"notes": ["The undoped crystal's own electrons and holes change the coefficient by 10 μV/K or more up to 10¹⁸ per cm³ at 900 K, and the second set's often at heavier doping and lower temperature too. Those values hang on the gap, and on giving electrons and holes the same relaxation time. r²SCAN usually makes a gap too narrow. HSE06 gives these bands a gap of 1.42 eV.", "The bands have a gap of 1.02 eV, against a gap of 1.14 eV without spin–orbit coupling.", "Within 0.3 eV of their bottom, the conduction bands have minima at the zone-boundary point k = (0.5, 0, 0) (one valley). Here k is in the reciprocal axes of the conventional cell. Valleys with a barrier of under 15 meV between them count as one. Where two bands cross, the interpolation can make the crossing look like a valley.", "The sums count the calculated bands' states within 1.2 eV of the band edges, with BoltzTraP2's limit on the Fermi function's argument (fd._FD_XMAX) set to 60. For the second set, our script finds the mean squared velocity at each energy in bins of 0.005 meV, on up to eight randomly shifted k-meshes.", "BoltzTraP2 interpolated the bands from 966 k-points that symmetry leaves distinct, and misses further points near the edges by about 1 meV. The crystal's lattice planes lie up to 8.8 Å apart, so each k-point near a band edge was put on a line of 12 across the zone, at right angles to those planes. As a check, the sums were repeated with lines of half as many, and with a Fourier series that is smoother from one line to the next, each time with other random shifts. That changes the given tables of Seebeck coefficients and conductivities by 1% or less, with a coefficient's size taken as at least 86 μV/K and at most 500.", "The undoped values hang on the gap, and the coefficient above all on the assumption that electrons and holes have the same relaxation time. At 600 and 900 K the two sets disagree even in its sign, so the bands alone don't settle it. At 600 K they hold only for a perfect crystal, since a real one's defects can outnumber so few carriers. At 300 K so few carriers cross the gap that they aren't given.", "The values without an axis are for grains of all orientations side by side. In so low a symmetry the axes are the conductivity's principal ones, which are found anew at each doping and temperature. It can conduct under 5% as well along the third as it does at best, so the coefficient there is of little use, and a few carriers of the other sign can set it."]}, "run_times": {"this_property": ["r²SCAN single point (14 atoms, 24 k-points): 16 s on 4 vCPUs (AMD EPYC).", "r²SCAN single point (14 atoms, 90 k-points): 15 s on 16 vCPUs (AMD EPYC).", "r²SCAN single point with band energies (14 atoms, 24 k-points, bands at 75 k-points): 16 s on 16 vCPUs (AMD EPYC).", "r²SCAN single point with band energies (14 atoms, 24 k-points, bands at 22 k-points): 26 s on 4 vCPUs (AMD EPYC).", "r²SCAN+SOC single point with band energies, 3 runs (14 atoms, 24 k-points): from 39 s (bands at 32 k-points) to 2.0 min (bands at 166 k-points) on 16 vCPUs (AMD EPYC), summing to 4.2 min.", "r²SCAN+SOC single point with band energies, 4 runs (14 atoms, 24 k-points, bands at 170 k-points): 2.0 to 8.6 min each on 16 vCPUs (Intel Xeon), summing to 16 min.", "BoltzTraP2, band interpolation and Boltzmann transport, 3 runs (14 atoms, 10 bands): from 15 s to 18 s (both of those: 966 irreducible k-points) on 4 vCPUs (Intel Xeon), summing to 49 s.", "BoltzTraP2, band interpolation and search for valleys (14 atoms, 10 bands, 292 irreducible k-points): 3 s on 4 vCPUs (AMD EPYC).", "Together these used 5.7 vCPU-hours."]}}